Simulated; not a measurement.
{"formula": "Ba6PtAu2S", "space_group": "R3", "property": "relaxed structure and formation energy", "method": {"name": "r²SCAN", "program": "our DFT code", "known_error": "On alloys and other crystals with few anions or none in our tests, it missed measured formation enthalpies by 0.05 eV per atom and volumes by 1.5% on average. Its competing phases and elements may have used any of our builds. Put on one zero, their energies agreed within 0.13 meV per atom in nine of ten, but about one magnetic run in fifty ended in another state."}, "notes": ["A learned potential took the relaxation's first steps, and DFT finished it. No distortion of lower symmetry was looked for, except any that an order of spins or orbitals brings, so the crystal may be unstable against one.", "The values with spin–orbit coupling rest on a further run, with no atom moved. All the others leave it out. In our tests on six compounds, our DFT code and VASP differed by 0.01 eV per atom on average in the coupling's effect on the formation energy.", "The hull is built from a list of measured and predicted phases of these elements, in the same method. Most of those were relaxed by a learned potential and then loosely by DFT, which in a few left the potential's cell as it was.", "In our tests the cohesive energies of 22 transition metals missed by 0.4 eV per atom on average, and a compound carries its elements' errors in proportion.", "The states at the Fermi level are averaged over about 0.1 eV.", "A label such as Ba1 counts that element's sites, in the structure's order.", "The formation energy is relative to bcc Ba, fcc Pt, fcc Au and orthorhombic S₈.", "Our list of phases has no other structure of this formula, so none was compared."], "structure": {"cell": {"a": 8.015, "c": 22.561}, "sites": [["Ba", "9b", 0.011, 0.3658, 0], ["Ba", "9b", 0.01, 0.6451, 0.5021], ["Pt", "3a", 0, 0, 0.2458], ["Au", "3a", 0, 0, 0.4301], ["Au", "3a", 0, 0, 0.9323], ["S", "3a", 0, 0, 0.745]], "relaxed_in": "r²SCAN", "before_relaxation": {"source": "a calculated one from the Alexandria database", "space_group": "R3", "cell": {"a": 8.093, "c": 22.666}, "sites": [["Ba", "9b", 0.0098, 0.3655, 0], ["Ba", "9b", 0.0099, 0.6453, 0.502], ["Pt", "3a", 0, 0, 0.2459], ["Au", "3a", 0, 0, 0.4301], ["Au", "3a", 0, 0, 0.9328], ["S", "3a", 0, 0, 0.745]]}}, "values": {"formation_energy_eV_per_atom": -0.962, "energy_above_hull_meV_per_atom": 71, "cohesive_energy_eV_per_atom": 3.73, "band_gap_eV": 0.0, "states_at_fermi_level_per_eV_per_atom": 0.51, "unenhanced_sommerfeld_coefficient_mJ_per_K2_per_mol_of_atoms": 1.2, "density_g_per_cm3": 5.74, "volume_Å3_per_atom": 41.83, "magnetic_order": "none", "formation_energy_with_spin_orbit_eV_per_atom": -0.945, "band_gap_with_spin_orbit_eV": 0.0, "states_at_fermi_level_with_spin_orbit_per_eV_per_atom": 0.54, "dimensions_of_bonding": 3, "is_polar": true, "nearest_neighbours_Å": {"Ba–Pt": 3.16, "Ba–S": 3.18, "Ba–Au": 3.27}, "neighbours": {"Ba1": "1 S at 3.18 Å, 1 Pt at 3.19 Å and 2 Au at 3.27 and 3.32 Å", "Ba2": "1 Pt at 3.16 Å, 1 S at 3.23 Å and 2 Au at 3.31 and 3.33 Å", "Pt": "6 Ba (3 at 3.16 and 3 at 3.19 Å) [octahedron, angles 86 to 93°]", "Au1": "6 Ba (3 at 3.31 and 3 at 3.32 Å) [octahedron, angles 81 to 98°]", "Au2": "6 Ba (3 at 3.27 and 3 at 3.33 Å) [octahedron, angles 82 to 100°]", "S": "6 Ba (3 at 3.18 and 3 at 3.23 Å) [SBa₆ octahedron, angles 84 to 92°]"}, "lowest_mixture_of_other_formulas": [{"formula": "BaAu", "space_group": "Pnma", "share_of_atoms": 0.4, "formation_energy_eV_per_atom": -0.789, "structure_is_from": "the Materials Project"}, {"formula": "Ba3Pt", "space_group": "R-3", "share_of_atoms": 0.4, "formation_energy_eV_per_atom": -0.579, "structure_is_from": "our own calculations"}, {"formula": "BaS", "space_group": "Fm-3m", "share_of_atoms": 0.2, "formation_energy_eV_per_atom": -2.428, "structure_is_from": "the Materials Project"}], "energy_above_that_mixture_meV_per_atom": 71}, "notes_on_the_results": {"notes": ["No lower state came from starting with parallel spins."]}, "run_times": {"relaxation_and_ground_state": ["The learned potential PET-MAD, first guess at the structure, which DFT may not use (10 atoms): 17 s on 4 vCPUs (Intel Xeon).", "Our DFT code, r²SCAN single point, 2 runs (10 atoms): 31 s (98 k-points, light settings) and 45 s (25 k-points, spin-polarised) on 4 vCPUs (Intel Xeon).", "Our DFT code, r²SCAN single point, 2 runs (10 atoms, 98 k-points, spin-polarised, light settings): 12 to 25 s each on 16 vCPUs (Intel Xeon).", "Our DFT code, r²SCAN relaxation, 2 runs (10 atoms): 19 s (6×6×6 k-mesh, 2 steps) and 24 s (100 k-points, 5 steps) on 16 vCPUs (Intel Xeon).", "Our DFT code, r²SCAN single point with band energies (10 atoms, 5×5×5 k-mesh, bands at 90 k-points): 17 s on 16 vCPUs (Intel Xeon).", "Our DFT code, r²SCAN single point with density of states (10 atoms, 4×4×4 k-mesh, 8×8×8 k-mesh for the density of states): 20 s on 16 vCPUs (Intel Xeon).", "Our DFT code, r²SCAN+SOC single point with density of states (10 atoms, 4×4×4 k-mesh, 8×8×8 k-mesh for the density of states): 2.0 min on 16 vCPUs (Intel Xeon).", "Together these used 69 vCPU-minutes."]}}